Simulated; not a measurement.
{"series": "Loss of Cl from AlClₙH₃₋ₙ as a radical, in the gas", "what_changes": "the number of Cl ligands, n", "about": "These values are gathered from the members' own records, and the series may have further members that aren't given here. A pair of members is compared in the methods that have both. The methods disagree on it if two put it in opposite orders, each by more than any stated margin, and it's otherwise too close to tell if one is within that margin. Signs are counted likewise. A percentage is null where the mean size is within the margin. Agreement between methods doesn't show that they're right.", "quantities": [{"quantity": "the reaction's enthalpy at 298 K, in kJ/mol", "methods_and_checks": ["Single points, in Gaussian bases, on PBE0-D3(BJ) structures, with shared vibrational and spin–orbit terms. CCSD(T) is in a triple-zeta basis, with MP2's correction to quadruple zeta. A member may never have been made. The check that follows covers only the members that are marked as within it. On 36 measured main-group bond enthalpies (nearly all to H, halogens or alkyls, and none of them to Ga or In), ωB97M-V is off by a mean of 10 kJ/mol (3.1%), and passes the marks that were set beforehand."], "members": [{"member": "AlH2Cl", "ωB97M-V": 510.0, "PBE0-D3(BJ)": 489.5, "r²SCAN-D4": 494.3, "ωB97M(2)": 502.4, "CCSD(T)": 497.7}, {"member": "AlHCl2", "ωB97M-V": 499.8, "PBE0-D3(BJ)": 480.1, "r²SCAN-D4": 485.0, "ωB97M(2)": 492.8, "CCSD(T)": 490.0}, {"member": "AlCl3", "ωB97M-V": 487.8, "PBE0-D3(BJ)": 468.3, "r²SCAN-D4": 473.1, "ωB97M(2)": 479.1, "CCSD(T)": 479.2}], "agreement": {"margin": 4.0, "all methods": {"on_each_member's_sign": {"agree": 3, "disagree": 0}, "on_each_pair's_order": {"agree": 3, "disagree": 0}}, "PBE0-D3(BJ) against ωB97M-V": {"on_each_member's_sign": {"agree": 3, "disagree": 0}, "on_each_pair's_order": {"agree": 3, "disagree": 0}, "mean_difference": -19.9, "mean_absolute_difference_as_percent_of_the_mean_size": 4.0, "mean_absolute_difference_in_changes_between_members_as_percent_of_their_mean_size": 4.5}, "r²SCAN-D4 against ωB97M-V": {"on_each_member's_sign": {"agree": 3, "disagree": 0}, "on_each_pair's_order": {"agree": 3, "disagree": 0}, "mean_difference": -15.1, "mean_absolute_difference_as_percent_of_the_mean_size": 3.0, "mean_absolute_difference_in_changes_between_members_as_percent_of_their_mean_size": 4.5}, "ωB97M(2) against ωB97M-V": {"on_each_member's_sign": {"agree": 3, "disagree": 0}, "on_each_pair's_order": {"agree": 3, "disagree": 0}, "mean_difference": -7.77, "mean_absolute_difference_as_percent_of_the_mean_size": 1.6, "mean_absolute_difference_in_changes_between_members_as_percent_of_their_mean_size": 7.7}, "CCSD(T) against ωB97M-V": {"on_each_member's_sign": {"agree": 3, "disagree": 0}, "on_each_pair's_order": {"agree": 3, "disagree": 0}, "mean_difference": -10.2, "mean_absolute_difference_as_percent_of_the_mean_size": 2.0, "mean_absolute_difference_in_changes_between_members_as_percent_of_their_mean_size": 16.7}}}, {"quantity": "the length of the bond that breaks, in Å", "methods_and_checks": ["Relaxed in PBE0-D3(BJ), in the DFT code. On 33 measured gas-phase bond lengths, PBE0-D3(BJ) is off by a mean of 0.009 Å (0.5%), and passes the marks that were set beforehand."], "members": [{"member": "AlH2Cl", "PBE0-D3(BJ)": 2.097}, {"member": "AlHCl2", "PBE0-D3(BJ)": 2.081}, {"member": "AlCl3", "PBE0-D3(BJ)": 2.068}]}]}